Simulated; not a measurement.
{"formula": "MgFeAlO4", "space_group": "P4_122", "property": "magnetic ground state among collinear orders", "method": {"name": "r²SCAN+U (U = 2.5 eV on Fe)", "program": "dft", "known_error": "On oxides and halides with a U in our tests, it told rightly whether a magnet has a net moment or is an antiferromagnet in 158 of 184, missed measured ordered moments by 0.3 μB on average, and gave an order to 10 of 11 that really have none. Its competing phases and elements may have used one too. Put on one zero, their energies agreed within 0.13 meV per atom in nine of ten, but about one magnetic run in fifty ended in another state."}, "notes": ["The moments are spins alone, and a site's is that within a sphere whose radius is about 0.4 of its atom's shortest bond.", "A label such as O1 counts that element's sites, in the structure's order.", "In our tests on oxides, the gap in r²SCAN with a U missed measured ones by 0.5 eV on average, and was about as often too wide as too narrow."], "caution": "Some of these results are doubtful; see the notes after them.", "structure": {"cell": {"a": 5.864, "c": 8.246}, "sites": [["Mg", "4c", 0.2512, 0.2512, 0.375], ["Fe", "4a", 0, 0.2577, 0], ["Al", "4b", 0.5, 0.2581, 0], ["O", "8d", 0.0314, 0.2625, 0.7539], ["O", "8d", 0.2622, 0.4819, 0.9819]], "relaxed_in": "r²SCAN+U (U = 2.5 eV on Fe)", "starting_structure": "a calculated one from the Open Quantum Materials Database"}, "values": {"magnetic_order": "antiferromagnetic", "kind_of_order_is_decided_in_this_method": true, "net_moment_μB_per_formula_unit": 0.0, "site_moments_μB": {"Fe": [4.02, -4.02], "O1": [0.19, -0.19], "O2": [0.09, -0.09]}, "list_of_orders": [{"order": "the ground state's order (spins opposed in none of the Fe–Fe pairs at 2.97 Å and all at 5.01 Å)", "energy_meV_per_magnetic_atom": -5.4}, {"order": "spins opposed in half of the Fe–Fe pairs at 2.97 Å and none at 5.01 Å", "energy_meV_per_magnetic_atom": -4.5}, {"order": "spins opposed in all of the Fe–Fe pairs at 2.97 Å and all at 5.01 Å", "energy_meV_per_magnetic_atom": -3.2}, {"order": "parallel spins", "energy_meV_per_magnetic_atom": 0}]}, "measured": ["Measured on MgAlFeO4 (spinel, Fd-3m): saturation moment per atom 0.043 μB."], "ground_state": {"method": "r²SCAN+U", "program": "dft", "energy_above_hull_meV_per_atom": 26}, "notes_on_the_results": {"notes": ["By their coarse meshes of k-points, the list's energies can be several meV off.", "Spins are parallel out to 2.97 Å, and opposed in all of the Fe–Fe pairs at 5.01 Å and in all at 5.05 Å. The spins form (110) layers 2.1 Å apart, two up and two down.", "This is the lowest state found from eight collinear starts. The list's distances and energies, per Fe, are from rougher runs with fewer k-points, on the structure relaxed from parallel spins. With the full k-points, and relaxed only where that promised a gain, this state lies 5.4 meV per Fe below parallel spins. Relaxing this order promised next to no gain, so its structure is the one to which the parallel start relaxed. The list leaves out further states, from +2.2 up."]}}